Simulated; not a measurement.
{"series": "Al vacancy at the dislocations of AlP", "what_changes": "the dislocation", "about": "These values are gathered from the members' own records, and the series may have further members that aren't given here. A pair of members is compared in the methods that have both. The methods disagree on it if two put it in opposite orders, each by more than any stated margin, and it's otherwise too close to tell if one is within that margin. Signs are counted likewise. A percentage is null where the mean size is within the margin. Agreement between methods doesn't show that they're right.", "quantities": [{"quantity": "the binding energy at the best place found, with the Fermi level at mid-gap unless a note says otherwise, in eV (positive for attraction)", "methods_and_checks": ["Plane-wave PAW DFT, on periodic arrays of dislocations 1 to 4 nm apart. r²SCAN relaxed the structures, and the other methods are single points. This kind of calculation missed its small check against measurements. In Si, r²SCAN binds neutral O 44% and neutral B 90% more strongly than measured, and neutral Au 53% more weakly, though measurements average over sites. A weaker check of sites, mostly against images of nitride alloys, passed with 9 of 10: in eight cases in GaN, AlN and diamond (four from one experiment) r²SCAN puts the solute on the observed side of the core, as its size alone would, and in GaN it picks the dislocation that gathers more Al, but not the one that gathers more Mg. Binding energies in other hosts, and the charge levels, are unchecked."], "members": [{"member": "30° Shockley partial (Al core)", "note": "Its charge is +1 at the core and +1 in the perfect crystal. Its Fermi level is 55% of the way up the gap. In HSE06 the clean cell would itself take up charge at that Fermi level, so the neutral line isn't the true reference there. Its record lists other doubts.", "r²SCAN": 3.89, "HSE06": 3.71, "dielectric-dependent r²SCAN hybrid": 4.0}, {"member": "30° Shockley partial (P core)", "note": "Its charge is +1 at the core and +1 in the perfect crystal. In r²SCAN the clean cell would itself take up charge at that Fermi level, so the neutral line isn't the true reference there. Its record lists other doubts.", "r²SCAN": 1.44, "HSE06": 1.37, "dielectric-dependent r²SCAN hybrid": 1.5}], "agreement": {"margin": 0.03, "all methods": {"on_each_member's_sign": {"agree": 2, "disagree": 0}, "on_each_pair's_order": {"agree": 1, "disagree": 0}}, "HSE06 against r²SCAN": {"on_each_member's_sign": {"agree": 2, "disagree": 0}, "on_each_pair's_order": {"agree": 1, "disagree": 0}, "mean_difference": -0.125, "mean_absolute_difference_as_percent_of_the_mean_size": 4.7, "mean_absolute_difference_in_changes_between_members_as_percent_of_their_mean_size": 4.5}, "dielectric-dependent r²SCAN hybrid against r²SCAN": {"on_each_member's_sign": {"agree": 2, "disagree": 0}, "on_each_pair's_order": {"agree": 1, "disagree": 0}, "mean_difference": 0.085, "mean_absolute_difference_as_percent_of_the_mean_size": 3.2, "mean_absolute_difference_in_changes_between_members_as_percent_of_their_mean_size": 2.0}}}]}